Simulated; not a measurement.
{"formula": "PtAu2Sn2Sb2", "space_group": "C2/m", "property": "Mössbauer parameters", "of": {"nucleus": "119Sn"}, "method": {"name": "r²SCAN", "program": "dft", "known_error": "In our tests its isomer shifts missed 27 measured ones by 0.12 mm/s on average, and its splittings were typically a quarter off, and too large for tin(II)."}, "notes": ["The parameters are for atoms at rest. Velocities are for the γ ray of 23.87 keV. The splitting has the sign of eQVzz, for the excited level's tabulated quadrupole moment Q of −132 mb (Stone, IAEA, INDC(NDS)-0833, 2021).", "The isomer shift is against CaSnO₃ or SnO₂, from the density at the nucleus by a straight line that is fitted to the measured shifts of 27 sites. How well it ranks similar crystals hasn't been tested.", "Spin–orbit coupling is left out, which can move the gradients at and beside Pt, Au, Sn and Sb. In our tests it moved some heavy elements' by next to nothing, and Bi's in Bi₂Se₃ by over half."], "structure": {"cell": {"a": 12.838, "b": 4.296, "c": 7.016, "beta": 122.46}, "sites": [["Pt", "2a", 0, 0, 0], ["Au", "4i", 0.2702, 0, 0.285], ["Sn", "4i", 0.373, 0, 0.0255], ["Sb", "4i", 0.1028, 0, 0.4525]], "relaxed_in": "r²SCAN", "starting_structure": "a calculated one from the Alexandria database"}, "values": {"sites": {"Sn": {"isomer_shift_mm_per_s": 2.32, "quadrupole_splitting_mm_per_s": -1.38, "Vzz_1e21_V_per_m2": 16.7, "asymmetry": 0.04, "Vzz_axis": "at 76° to its shortest bond (to Au)"}}}, "ground_state": {"method": "r²SCAN", "program": "dft", "energy_above_hull_meV_per_atom": 77, "magnetic_order": "none"}, "notes_on_the_results": {"notes": ["By Löwdin's projections, Sn's valence shell holds 1.67 s and 2.52 p electrons, of which the p orbital along the axis of Vzz holds 0.72 electrons, and the two across it 0.90 each on average. These counts move charge from anions to cations, so they compare only between sites with like neighbours, and to about 0.03 electron. In our tests an imbalance of under 0.2 electron followed the gradient poorly. In a few test crystals an s electron was worth about +3.6 mm/s of shift, and a p electron −0.4."]}, "run_times": {"this_property": ["r²SCAN single point with electric field gradients, 2 runs (7 atoms): 13 s (1,215 k-points) and 27 s (2,400 k-points) on 16 vCPUs (AMD EPYC).", "r²SCAN single point (7 atoms, 576 k-points): 11 s on 16 vCPUs (AMD EPYC).", "Together these used 14 vCPU-minutes."]}}